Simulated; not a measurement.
{"formula": "Cu2MnInS4", "space_group": "I-42m", "property": "Bader charges", "method": {"name": "r²SCAN, with Bader's analysis of the density", "program": "our DFT code", "known_error": "In our tests on over 100 crystals, our DFT code's and VASP's mean charges of an element differed by 0.01 e in the median, and by about 0.3 e at most, in perchlorates, where our DFT code's match a calculation with all the electrons."}, "notes": ["A Bader charge is not an oxidation state: in a salt it's usually smaller, and in an alloy it also counts how the atoms share the space.", "Our own script averages the atoms' charges, and gives any maximum of the density on a bond between two like atoms of a non-metal or metalloid to those atoms.", "Electrons between the atoms, as in an electride, count as an atom's unless the density has a maximum there.", "The remaining notes are on the crystal's structure and ground state.", "Without a U, r²SCAN can turn an insulating sulfide or selenide with moments into a metal, as r²SCAN did GaV₄S₈ in our tests, though most such metals had no gap in HSE06 either.", "r²SCAN can give a metal moments that are too large, or that the real one lacks, and can choose the wrong order."], "caution": "The crystal's structure or ground state is in some doubt; see the notes after the results.", "values": {"mean_charges_e": {"Cu": 0.6, "Mn": 1.22, "In": 1.32, "S": -0.93}, "mean_basin_volumes_Å3": {"Cu": 13.6, "Mn": 13.3, "In": 18.4, "S": 25.4}}, "structure": {"cell": {"a": 5.453, "c": 10.813}, "sites": [["Cu", "4d", 0, 0.5, 0.25], ["Mn", "2a", 0, 0, 0], ["In", "2b", 0, 0, 0.5], ["S", "8i", 0.2402, 0.2402, 0.1353]], "relaxed_in": "r²SCAN", "starting_structure": "a calculated one from the Alexandria database"}, "ground_state": {"method": "r²SCAN", "program": "our DFT code", "energy_above_hull_meV_per_atom": 7, "magnetic_order": "ferromagnetic"}, "notes_on_the_results": {"notes": ["The remaining notes are on the crystal's structure and ground state.", "The Mn ions lie on a symmetry axis and, by a rough count from the net moment, may have their d level partly filled. Uniform strains that split it led to no clearly lower state, but no run started from a Jahn–Teller distortion that alternates from ion to ion. So r²SCAN could have missed a gap that needs such a distortion, or an order of the orbitals or charges."]}, "run_times": {"this_property": ["Our DFT code, r²SCAN single point with Bader charges (8 atoms, 600 k-points, spin-polarised): 86 s on 4 vCPUs (AMD EPYC)."]}}